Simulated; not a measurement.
{"formula": "Cs2CaMnBr6", "space_group": "P-3m1", "property": "orbital make-up of the electronic states", "method": {"name": "r²SCAN+U+rVV10 (U = 1.7 eV on Mn), with Löwdin's projections of the states", "program": "our DFT code", "known_error": "In our tests on eleven compounds of Cr to Ni, VASP's U, which acts on other orbitals than our DFT code's, gave the d states 1 to 9 points more of the valence edge, in one made the lowest empty state another band's, and moved the d states' centre up by up to 0.4 eV and the anion's p down by up to 0.6 in the five where those were compared, while another choice of orbitals often changes a share by 10 to 60% of itself."}, "notes": ["Our DFT code projects the states on free atoms' orbitals, made orthogonal by Löwdin's method, and our own script averages over energy, so counts and shares are approximate.", "A shell's centre is the mean energy of the middle 80% of its filled states, over all its element's atoms, and its marks are the means around their 10% and 90% points. Its count includes its share of the bonds, so a formally empty shell has one too.", "Energies are from the valence-band top, and states are counted down to −12 eV, or −17 for Cs 5p and Br 4p. A shell may have gaps between its marks, so its centre is a mean and needn't be a level. Weight in a distant band can pull a mark far out, and the centre too.", "The U lowers the filled states of the shell that it acts on and raises the empty ones, so these figures depend on its size.", "The shares of the highest filled and the lowest empty state are means over any states that are degenerate with them. Those within 0.3 eV can differ, since a flatter band nearby can outweigh that state.", "The rest of the states lies in shells that aren't named, such as most elements' outer s, or in no orbital, as between the atoms. Most metals' empty p shells aren't projected on, so their neighbours' counts and shares take in part of that weight.", "The empty d shell of Ca is projected on for the shares, and not for the counts.", "The empty d shell of Cs isn't projected on, so the other atoms' shares take in part of that weight.", "The d shell of Ca is wide enough to take in part of the neighbours' states, so its weight in the filled states can be too high.", "These states are calculated without spin–orbit coupling, which would split Br 4p and Cs 5p.", "The remaining notes are on the crystal's structure and ground state.", "In our tests on five chlorides and bromides, the gap in r²SCAN with a U was up to 1.5 eV too narrow.", "r²SCAN+U+rVV10 can choose the wrong magnetic order, or give one to a crystal that really has none."], "values": {"filled_shells": {"Cs 5p": {"electrons_per_atom": 6.0, "centre_eV": -7.1, "lower_mark_eV": -7.2, "upper_mark_eV": -7.0}, "Mn 3d": {"electrons_per_atom": 5.2, "centre_eV": -3.18, "lower_mark_eV": -3.8, "upper_mark_eV": -1.0}, "Br 4p": {"electrons_per_atom": 5.7, "centre_eV": -1.7, "lower_mark_eV": -3.0, "upper_mark_eV": -0.7}}, "shares_within_0.3_eV_of_the_valence_band_top_percent": {"Br 4p": 77, "Mn 3d": 21, "Ca 3d": 1, "the rest": 1}, "shares_within_0.3_eV_of_the_conduction_band_bottom_percent": {"Mn 3d": 74, "Ca 3d": 16, "Br 4p": 4, "the rest": 7}, "shares_of_the_highest_filled_state_percent": {"Br 4p": 79, "Mn 3d": 20, "the rest": 1}, "shares_of_the_lowest_empty_state_percent": {"Mn 3d": 69, "Ca 3d": 18, "Br 4p": 5, "the rest": 8}}, "structure": {"cell": {"a": 7.641, "c": 6.744}, "sites": [["Cs", "2d", "1/3", "2/3", 0.262], ["Ca", "1a", 0, 0, 0], ["Mn", "1b", 0, 0, 0.5], ["Br", "6i", 0.1665, 0.8335, 0.7337]], "relaxed_in": "r²SCAN+U+rVV10 (U = 1.7 eV on Mn)", "starting_structure": "a calculated one from the Alexandria database"}, "ground_state": {"method": "r²SCAN+U+rVV10", "program": "our DFT code", "energy_above_hull_meV_per_atom": 16, "magnetic_order": "antiferromagnetic"}, "notes_on_the_results": {"notes": ["The highest energy at which Cs 5p holds most of the states is −7.02 eV, and the next band begins 2.95 eV above that."]}, "run_times": {"this_property": ["Our DFT code, r²SCAN+U+rVV10 single point with density of states, 2 runs (20 atoms, 4×4×4 k-mesh, 9×9×9 k-mesh for the density of states, spin-polarised): 2.8 to 4.7 min each on 16 vCPUs (Intel Xeon).", "Of these, the runs added for the analysis of the shells (methods run: r²SCAN+U+rVV10) used 44 vCPU-minutes.", "Of these, the runs added for the analysis of the band edges (methods run: r²SCAN+U+rVV10) used 75 vCPU-minutes.", "A calculation may also rest on runs that weren't added for it."]}}